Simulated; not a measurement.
{"formula": "KNaNbOF5", "space_group": "P4/nmm", "property": "elastic stiffness", "method": {"name": "r²SCAN, from the stresses under strains of about 1% with the atoms relaxed, at 0 K", "program": "dft", "known_error": "In our tests of r²SCAN on semiconductors and insulators without moments, the bulk modulus was typically 6% from the measured one (167 crystals), and the shear modulus 4%, mostly too high (57)."}, "notes": ["The constants are the independent ones, in Voigt's notation, with x along a and y in the plane of a and b.", "The first three moduli are a polycrystal's, as Hill's means of Reuss's and Voigt's bounds, and they give the sound speeds and the Debye temperature. The hydrostatic bulk modulus is a single crystal's, in the limit of zero pressure. The minimum conductivity is Cahill's estimate of what vibrations alone would carry in the same solid fully disordered, at high temperature, and isn't the crystal's.", "An elastically stable crystal can still have unstable vibrations.", "The remaining notes are on the crystal's structure and ground state.", "In a wide-gap oxide of Ti, V, Nb, Ta, Mo or W, the gap in r²SCAN is typically 0 to 15% below the measured edge of absorption, by our tests."], "caution": "Some of these results are doubtful; see the notes after them.", "values": {"bulk_modulus_GPa": 34.9, "shear_modulus_GPa": 13.2, "young_modulus_GPa": 35.3, "poisson_ratio": 0.33, "elastically_stable": true, "elastic_constants_GPa": {"C11": 51.3, "C12": 28.9, "C13": 21.2, "C33": 69.0, "C44": 6.8, "C66": 31.0}, "density_g_per_cm3": 2.96, "hydrostatic_bulk_modulus_GPa": 34.8, "bulk_modulus_bounds_GPa": [34.8, 34.9], "shear_modulus_bounds_GPa": [10.9, 15.6], "universal_anisotropy_index": 2.2, "bulk_over_shear_modulus": 2.63, "young_moduli_along_x_y_z_GPa": [33.6, 33.6, 57.8], "linear_compressibilities_along_x_y_z_per_TPa": [10.3, 10.3, 8.16], "longitudinal_sound_speed_km_per_s": 4.21, "transverse_sound_speed_km_per_s": 2.11, "mean_sound_speed_km_per_s": 2.37, "debye_temperature_K": 277, "minimum_lattice_thermal_conductivity_W_per_m_K": 0.72}, "structure": {"origin_choice": 2, "cell": {"a": 5.918, "c": 8.514}, "sites": [["K", "2a", 0.75, 0.25, 0], ["Na", "2c", 0.25, 0.25, 0.266], ["Nb", "2c", 0.25, 0.25, 0.736], ["O", "2c", 0.25, 0.25, 0.5336], ["F", "2c", 0.25, 0.25, 0.9905], ["F", "8j", 0.0191, 0.0191, 0.7751]], "relaxed_in": "r²SCAN", "starting_structure": "a calculated one from the Materials Project"}, "ground_state": {"method": "r²SCAN", "program": "dft", "energy_above_hull_meV_per_atom": 9, "magnetic_order": "none"}, "notes_on_the_results": {"notes": ["The crystal is so anisotropic that its polycrystal's shear modulus, and what follows from that, is only a rough guide."]}, "run_times": {"this_property": ["r²SCAN relaxation in a fixed cell for the elastic constants, 5 runs (18 atoms, 64 k-points): from 8 s (1 step) to 21 s (6 steps) on 16 vCPUs (AMD EPYC), summing to 71 s."]}}